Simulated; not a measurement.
{"formula": "Ba2InGe", "space_group": "P2_1/m", "property": "band gap and magnetic moments under pressure", "method": {"name": "r²SCAN, from cells of slightly less and more volume with the shape and atoms relaxed, at 0 K", "program": "dft", "known_error": "In our tests of r²SCAN on nine mostly stiff crystals without moments, the gap's dE/d ln V was on average 1.0 eV from the measured one and its dE/dP 7 meV per GPa, though a soft crystal's error per GPa can be many times that, and those tests say nothing of a magnet's slopes."}, "notes": ["The remaining notes are on the crystal's structure and ground state.", "r²SCAN can choose the wrong magnetic order, or give one to a crystal that really has none."], "caution": "The crystal's structure or ground state is in some doubt; see the notes after the results.", "values": {"gap_slope_with_pressure_meV_per_GPa": -54.8, "gap_slope_with_log_volume_eV": 1.52, "least_direct_gap_slope_with_log_volume_eV": 2.12, "log_moment_slope_with_log_volume": 0.07, "hydrostatic_bulk_modulus_GPa": 27.8}, "structure": {"cell": {"a": 6.889, "b": 4.576, "c": 9.978, "beta": 107.75}, "sites": [["Ba", "2e", 0.1944, 0.25, 0.4229], ["Ba", "2e", 0.7186, 0.25, 0.9378], ["In", "2e", 0.6469, 0.25, 0.2819], ["Ge", "2e", 0.1522, 0.25, 0.7849]], "relaxed_in": "r²SCAN", "starting_structure": "a calculated one from the Alexandria database"}, "ground_state": {"method": "r²SCAN", "program": "dft", "energy_above_hull_meV_per_atom": 22, "band_gap_eV": 0.19, "magnetic_order": "antiferromagnetic"}, "notes_on_the_results": {"notes": ["With 1% less and more volume (steps of 0.01 in ln V), and the shape and atoms relaxed, in the same magnetic order, the pressure changes by +0.28 and −0.27 GPa, which is a bulk modulus of 27.8 GPa. Each 1% of volume changes a by 0.42%, b by 0.29% and c by 0.35%, and the angles too.", "The r²SCAN gap changes by −15 meV when squeezed and by +15 meV when stretched, so dE/d ln V is 1.52 eV and dE/dP is −54.8 meV per GPa.", "The least direct gap changes by −21 meV when squeezed and by +21 meV when stretched, so its dE/d ln V is 2.12 eV and its dE/dP is −76.2 meV per GPa.", "The integral of the spin density's size, which is 0.19 μB per atom, changes by −0.08% when squeezed and by +0.07% when stretched, so d ln m/d ln V is 0.07.", "The remaining notes are on the crystal's structure and ground state.", "In r²SCAN, a gap as narrow as this crystal's is often half the real one, or less."]}, "run_times": {"this_property": ["r²SCAN relaxation in a fixed cell, 7 runs (8 atoms, 140 k-points, spin-polarised): from 22 s (1 step) to 51 s (4 steps) on 16 vCPUs (AMD EPYC), summing to 4.4 min.", "r²SCAN single point with band energies, 3 runs (8 atoms, 140 k-points, bands at 152 k-points, spin-polarised): 18 to 37 s each on 16 vCPUs (AMD EPYC), summing to 88 s.", "Together these used 93 vCPU-minutes."]}}